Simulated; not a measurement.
{"formula": "ScAu8Al2", "space_group": "C2/m", "property": "Mössbauer parameters", "of": {"nucleus": "197Au"}, "method": {"name": "r²SCAN", "program": "dft", "known_error": "Those of linear gold(I) were 11 to 38% too small, and those of square-planar gold(III) up to 1.9 mm/s off, most of all where the measured one is near zero."}, "notes": ["Spin–orbit coupling is left out, which can move the gradients at and beside Au. In our tests it moved some heavy elements' by next to nothing, and Bi's in Bi₂Se₃ by over half.", "Where the asymmetry is near 1, the signs and Vzz's axis say little."], "caution": "Some of these results are doubtful; see the notes after them.", "values": {"sites": {"Au1": {"isomer_shift_mm_per_s": null, "quadrupole_splitting_mm_per_s": 1.12, "Vzz_1e21_V_per_m2": 9.52, "asymmetry": 0.84, "Vzz_axis": "at 55° to its shortest bond (to Al)"}, "Au2": {"isomer_shift_mm_per_s": null, "quadrupole_splitting_mm_per_s": 0.72, "Vzz_1e21_V_per_m2": 6.3, "asymmetry": 0.67, "Vzz_axis": "along its bonds to Au and Sc"}, "Au3": {"isomer_shift_mm_per_s": null, "quadrupole_splitting_mm_per_s": 1.03, "Vzz_1e21_V_per_m2": 9.64, "asymmetry": 0.18, "Vzz_axis": "at 53° to its shortest bond (to Al)"}, "Au4": {"isomer_shift_mm_per_s": null, "quadrupole_splitting_mm_per_s": -0.39, "Vzz_1e21_V_per_m2": -3.59, "asymmetry": 0.3, "Vzz_axis": "at 42° to its shortest bond (to Al)"}}}, "structure": {"cell": {"a": 14.519, "b": 4.118, "c": 6.608, "beta": 107.84}, "sites": [["Sc", "2a", 0, 0, 0], ["Au", "4i", 0.112, 0, 0.4663], ["Au", "4i", 0.1792, 0, 0.92], ["Au", "4i", 0.355, 0, 0.7938], ["Au", "4i", 0.4578, 0, 0.2726], ["Al", "4i", 0.2784, 0, 0.3406]], "relaxed_in": "r²SCAN", "starting_structure": "a calculated one from the Alexandria database"}, "ground_state": {"method": "r²SCAN", "program": "dft", "energy_above_hull_meV_per_atom": 52, "magnetic_order": "none"}, "notes_on_the_results": {"notes": ["The parameters are for atoms at rest. Velocities are for the γ ray of 77.3 keV. The splitting has the sign of eQVzz, for the ground level's tabulated quadrupole moment Q of +547 mb (Stone, IAEA, INDC(NDS)-0833, 2021). A site's number counts its element's sites in the structure's order.", "At Au1 the isomer shift comes out as +1.67 mm/s.", "At Au2 the isomer shift comes out as +1.18 mm/s.", "At Au3 the isomer shift comes out as +1.78 mm/s.", "At Au4 the isomer shift comes out as +1.66 mm/s.", "At Au4, a coarser mesh of k-points changes the quadrupole splitting by 0.02 mm/s.", "By Löwdin's projections in the DFT code, Au1's d orbitals hold 9.66 electrons, and dxy + dx²−y² − (dxz + dyz)/2 − dz² is −0.01, with z along the axis of Vzz; Au2's d orbitals hold 9.67 electrons, and dxy + dx²−y² − (dxz + dyz)/2 − dz² is +0.01, with z along the axis of Vzz; Au3's d orbitals hold 9.66 electrons, and dxy + dx²−y² − (dxz + dyz)/2 − dz² is 0.00, with z along the axis of Vzz. These counts move charge from anions to cations, so they compare only between sites with like neighbours, and to about 0.03 electron. A positive imbalance makes Vzz more positive, but uneven p orbitals, which aren't counted, often outweigh it.", "The isomer shift is against a source in Pt, from the density at the nucleus by a straight line that is fitted to the measured shifts of 12 sites. It misses those by nearly a fifth of their range, so the shift isn't given as a value."]}, "run_times": {"this_property": ["r²SCAN single point with electric field gradients (11 atoms, 1,024 k-points): 50 s on 16 vCPUs (Intel Xeon).", "r²SCAN single point with electric field gradients on a coarser k-mesh as a check (11 atoms, 512 k-points): 1.9 min on 4 vCPUs (Intel Xeon).", "r²SCAN single point (11 atoms, 512 k-points): 17 s on 16 vCPUs (AMD EPYC).", "Together these used 26 vCPU-minutes."]}}